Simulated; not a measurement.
{"formula": "K6TcP4", "space_group": "P6_3mc", "property": "orbital make-up of the electronic states", "method": {"name": "r²SCAN+rVV10, with Löwdin's projections of the states", "program": "our DFT code", "known_error": "In our tests on 61 crystals, our DFT code and VASP agreed within 0.05 eV on a centre and 1 point on a share nine times in ten, but another choice of orbitals often changes a share by 10 to 60% of itself, and typically moves a centre by 0.1 eV, or by 0.3 for an early metal's d and 0.7 for a metal's p."}, "notes": ["Our DFT code projects the states on free atoms' orbitals, made orthogonal by Löwdin's method, and our own script averages over energy, so counts and shares are approximate.", "A shell's centre is the mean energy of the middle 80% of its filled states, over all its element's atoms, and its marks are the means around their 10% and 90% points. Its count includes its share of the bonds, so a formally empty shell has one too.", "Energies are from the Fermi level, and states are counted down to −12 eV, or −17 for K 3p and P 3p. A shell may have gaps between its marks, so its centre is a mean and needn't be a level. Weight in a distant band can pull a mark far out, and the centre too.", "Densities of states are of both spins, and are converged to about 5%, except beside narrow peaks and in dips. Those at the Fermi level are averaged over about 0.1 eV, so beside a steep edge they take in its tail.", "The empty d shell of K isn't projected on, though those of Ca, Sr and Ba are. So the other atoms' figures take in part of that weight, and can read up to about a fifth higher than they would beside one of those three.", "The rest of the states lies in shells that aren't named, such as most elements' outer s, or in no orbital, as between the atoms. Most metals' empty p shells aren't projected on, so their neighbours' counts and shares take in part of that weight.", "The remaining notes are on the crystal's structure and ground state.", "r²SCAN+rVV10 can give a metal moments that are too large, or that the real one lacks, and can choose the wrong order."], "structure": {"cell": {"a": 9.973, "c": 7.84}, "sites": [["K", "6c", 0.1442, 0.8558, 0], ["K", "6c", 0.4685, 0.5315, 0.315], ["Tc", "2b", "1/3", "2/3", 0.7064], ["P", "2b", "1/3", "2/3", 0.9959], ["P", "6c", 0.2084, 0.7916, 0.614]], "relaxed_in": "r²SCAN+rVV10", "starting_structure": "a calculated one from the Alexandria database"}, "values": {"filled_shells": {"K 3p": {"electrons_per_atom": 6.0, "centre_eV": -15.1, "lower_mark_eV": -15.4, "upper_mark_eV": -14.8}, "Tc 4d": {"electrons_per_atom": 6.0, "centre_eV": -3.52, "lower_mark_eV": null, "upper_mark_eV": -2.5}, "P 3p": {"electrons_per_atom": 4.2, "centre_eV": -2.2, "lower_mark_eV": -3.6, "upper_mark_eV": -1.0}}, "states_at_the_fermi_level_per_eV_per_atom": 0.46, "mean_states_per_eV_per_atom_in_ranges_from_the_fermi_level": {"−1.5 to 0 eV": 0.42, "−0.3 to 0 eV": 0.29, "0 to 0.3 eV": 0.43, "0 to 1.5 eV": 0.49}, "shares_at_the_fermi_level_percent": {"P 3p": 43, "Tc 4d": 36, "the rest": 21}, "states_at_the_fermi_level_per_eV_per_atom_of_its_element": {"Tc 4d": 1.8, "P 3p": 0.54}}, "ground_state": {"method": "r²SCAN+rVV10", "program": "our DFT code", "energy_above_hull_meV_per_atom": 0, "magnetic_order": "ferromagnetic"}, "notes_on_the_results": {"notes": ["Part of Tc 4d lies far down, among the s bands, which pull its lower mark down to −5.8 eV, so that isn't given as a value.", "Within 1.5 eV of the Fermi level the density of states, per eV and atom and averaged over about 0.1 eV, is highest (2.01) at −1.00 eV. It stays above half of that from −1.18 to −0.88 eV. Unaveraged, it is under 0.002, as in a gap or a very light band, from about −1.98 to −1.23 eV.", "The remaining notes are on the crystal's structure and ground state.", "The ground state's Fermi level lies about 0.3 eV above a gap of about 0.5 eV, with 2 electrons between them for every 22 atoms."]}, "run_times": {"this_property": ["Our DFT code, r²SCAN+rVV10 single point with density of states (22 atoms, 80 k-points, 576-point k-mesh for the density of states, spin-polarised): 2.5 min on 16 vCPUs (AMD EPYC)."]}}